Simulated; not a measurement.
{"formula": "Ge3Te2Se", "space_group": "C2/m", "property": "refractive index and optical absorption", "method": {"name": "r²SCAN+rVV10 by independent particles, moved to HSE06's gap, without excitons, local fields, phonons or spin–orbit coupling", "program": "dft", "known_error": "In our tests on 54 crystals with direct gaps over 1.2 eV, it missed the refractive index measured below the gap by 3% on average, while Abbe numbers were about a quarter too high, and absorption near the edge was often only half the measured."}, "notes": ["The remaining notes are on the crystal's structure and ground state.", "The ground state's two gaps alone don't show whether spin–orbit coupling has inverted the bands.", "With spin–orbit coupling a gap in r²SCAN+rVV10 is usually too narrow, unless the bands are inverted, so it needn't be nearer the real one than the gap without."], "caution": "Some of these results are doubtful; see the notes after them.", "structure": {"cell": {"a": 7.139, "b": 12.375, "c": 7.133, "beta": 109.54}, "sites": [["Ge", "4i", 0.2383, 0, 0.7408], ["Ge", "8j", 0.2489, 0.1714, 0.2613], ["Te", "2a", 0, 0, 0], ["Te", "2d", 0, 0.5, 0.5], ["Te", "4g", 0, 0.3373, 0], ["Se", "4h", 0, 0.1682, 0.5]], "relaxed_in": "r²SCAN+rVV10", "starting_structure": "a calculated one from the Alexandria database"}, "values": {"refractive_index_at_long_wavelengths": 7.72, "electronic_permittivity": 59.6, "refractive_index_at_589_nm": 4.32, "refractive_index_at_589_nm_by_polarisation": {"at 33° from a": 4.1, "along b": 4.39, "at 53° from c": 4.48}, "birefringence_at_long_wavelengths": 0.065, "birefringence_at_589_nm": 0.385, "abbe_number": null, "onset_of_direct_absorption_at_1_per_μm_eV": 0.49, "onset_above_band_gap_eV": 0.02, "onset_of_direct_absorption_at_10_per_μm_eV": 0.86, "direct_absorption_at_589_nm_per_μm": 170, "efficiency_of_an_ideal_solar_cell_0.5_μm_thick_by_direct_absorption_percent": 13.4}, "ground_state": {"method": "r²SCAN+rVV10", "program": "dft", "energy_above_hull_meV_per_atom": 73, "magnetic_order": "none"}, "notes_on_the_results": {"notes": ["Every transition is moved up by 0.29 eV, which makes the least direct gap 0.48 eV, as in HSE06. That is also its band gap, to within 0.02 eV.", "The transition across r²SCAN+rVV10's least direct gap, at Γ, is allowed: its Kane energy 2|p|²/m is 13.25 eV, as a mean over polarisations. That is summed over the 2 transitions within about 0.03 eV of the lowest.", "The polarisations' onsets lie close together: their spread, from where one reaches 1 per μm to where all do, is 0.01 eV.", "Up to 7 eV, the mean ε₂, smoothed by 0.1 eV, has a peak of 113 at 1.8 eV.", "Light of 589 nm lies above the direct gap, so the index there is the real part of a complex one, which we haven't tested and which can change fast with the wavelength. The mean index doesn't rise from 656 nm to 486, where it is 7.49 and 3.10, so it has no Abbe number.", "Sunlight (AM1.5G) offers 66.8 mA/cm² above the band gap of 0.47 eV, of which a film 500 nm thick on a mirror, with no reflection at its front, absorbs 66.4. With only the radiative loss of a perfect absorber with that gap, a film's efficiency would be 13.4%. That is as uncertain as the absorption near the edge.", "The shift exceeds the gap that it corrects, so the strength of the absorption near the edge is uncertain.", "Spin–orbit coupling, which is left out, narrows the least direct gap by 0.15 eV, and may move the onsets by as much. A solar cell's efficiency could be far from this one.", "Spin–orbit coupling may invert these bands, which would make this spectrum's edge false.", "The onsets share the error of HSE06's gap. In our tests on 27 semiconductors to which it gave under 1 eV, HSE06 missed the measured gap by 0.2 eV on average.", "The remaining notes are on the crystal's structure and ground state.", "Another structure of this formula, one from OQMD in space group P3m1, lies 28 meV per atom below the crystal.", "In r²SCAN+rVV10, a gap as narrow as this crystal's is often half the real one, or less."]}, "run_times": {"this_property": ["HSE06 single point with band energies, 2 runs (12 atoms, 4×4×4 k-mesh): 36 s (bands at 3 k-points) and 46 s (bands at 5 k-points) on 16 vCPUs (AMD EPYC).", "r²SCAN+rVV10 single point with independent-particle optics (12 atoms, 5×5×5 k-mesh, 145 bands, k·p interpolation between the k-points): 37 s on 16 vCPUs (AMD EPYC).", "r²SCAN+rVV10 single point with independent-particle optics (12 atoms, 5×5×5 k-mesh, 1 k-point for the optics, 16 empty bands): 18 s on 16 vCPUs (AMD EPYC).", "Together these used 37 vCPU-minutes."]}}